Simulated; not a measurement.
{"formula": "YTeCl", "space_group": "Pmmn", "property": "orbital make-up of the electronic states", "method": {"name": "r²SCAN+rVV10, with Löwdin's projections of the states", "program": "our DFT code", "known_error": "In our tests on 61 crystals, our DFT code and VASP agreed within 0.05 eV on a centre and 1 point on a share nine times in ten, but another choice of orbitals often changes a share by 10 to 60% of itself, and typically moves a centre by 0.1 eV, or by 0.3 for an early metal's d and 0.7 for a metal's p."}, "notes": ["Our DFT code projects the states on free atoms' orbitals, made orthogonal by Löwdin's method, and our own script averages over energy, so counts and shares are approximate.", "A shell's centre is the mean energy of the middle 80% of its filled states, over all its element's atoms, and its marks are the means around their 10% and 90% points. Its count includes its share of the bonds, so a formally empty shell has one too.", "Energies are from the valence-band top, and states are counted down to −17 eV. A shell may have gaps between its marks, so its centre is a mean and needn't be a level. Weight in a distant band can pull a mark far out, and the centre too.", "The shares of the highest filled and the lowest empty state are means over any states that are degenerate with them. Those within 0.3 eV can differ, since a flatter band nearby can outweigh that state.", "The rest of the states lies in shells that aren't named, such as most elements' outer s, or in no orbital, as between the atoms. Most metals' empty p shells aren't projected on, so their neighbours' counts and shares take in part of that weight.", "The d shell of Y is wide enough to take in part of the neighbours' states, so its weight in the filled states can be too high.", "These states are calculated without spin–orbit coupling, which would split Te 5p.", "The remaining notes are on the crystal's structure and ground state.", "The gap in r²SCAN+rVV10 is typically 20 to 30% too narrow, by our tests."], "caution": "The crystal's structure or ground state is in some doubt; see the notes after the results.", "structure": {"origin_choice": 2, "cell": {"a": 4.15, "b": 6.07, "c": 7.839}, "sites": [["Y", "2a", 0.25, 0.25, 0.1563], ["Te", "2b", 0.25, 0.75, 0.135], ["Cl", "2b", 0.25, 0.75, 0.631]], "relaxed_in": "r²SCAN+rVV10", "starting_structure": "a calculated one, made by putting other elements into a structure from the Materials Project or the Crystallography Open Database and relaxing it with the learned potential PET-OMat"}, "values": {"filled_shells": {"Y 4d": {"electrons_per_atom": 1.7, "centre_eV": null, "lower_mark_eV": null, "upper_mark_eV": -1.2}, "Te 5s": {"electrons_per_atom": 1.7, "centre_eV": -10.45, "lower_mark_eV": -10.8, "upper_mark_eV": -9.7}, "Te 5p": {"electrons_per_atom": 4.6, "centre_eV": -1.91, "lower_mark_eV": -3.4, "upper_mark_eV": -0.9}, "Cl 3p": {"electrons_per_atom": 5.4, "centre_eV": -4.1, "lower_mark_eV": -4.7, "upper_mark_eV": -3.0}}, "shares_within_0.3_eV_of_the_valence_band_top_percent": {"Te 5p": 80, "Y 4d": 14, "Cl 3p": 4, "the rest": 1}, "shares_within_0.3_eV_of_the_conduction_band_bottom_percent": {"Y 4d": 83, "Te 5p": 7, "Cl 3p": 4, "the rest": 5}, "shares_of_the_highest_filled_state_percent": {"Te 5p": 84, "Y 4d": 10, "Cl 3p": 5, "the rest": 1}, "shares_of_the_lowest_empty_state_percent": {"Y 4d": 83, "Te 5p": 9, "Cl 3p": 3, "the rest": 4}}, "ground_state": {"method": "r²SCAN+rVV10", "program": "our DFT code", "energy_above_hull_meV_per_atom": 44, "magnetic_order": "none"}, "notes_on_the_results": {"notes": ["Part of Y 4d lies far down, among the s bands, which pull its lower mark down to −10.9 eV, and can pull its centre too, which comes out at −3.54 eV, so neither is given as a value.", "The remaining notes are on the crystal's structure and ground state.", "Another structure of this formula, one built by analogy with a form of NdTeCl, in space group P4/nmm, lies 14 meV per atom below the crystal."]}, "run_times": {"this_property": ["Our DFT code, r²SCAN+rVV10 single point with density of states (6 atoms, 96 k-points, 882-point k-mesh for the density of states): 15 s on 16 vCPUs (Intel Xeon)."]}}